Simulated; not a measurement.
{"formula": "InGaBi", "space_group": "P2_1/m", "property": "relaxed structure and formation energy", "method": {"name": "r²SCAN+rVV10", "program": "dft"}, "notes": ["DFT took every step of the relaxation. No distortion of lower symmetry was looked for, except any that an order of spins or orbitals brings, so the crystal may be unstable against one.", "The values with spin–orbit coupling rest on a further run, with no atom moved. All the others leave it out.", "The hull is built from a list of measured and predicted phases of these elements, in the same method. Most of those were relaxed by a learned potential and then loosely by DFT, which in a few left the potential's cell as it was.", "Without spin–orbit coupling, which lowers free atoms of Tl, Pb, Bi and Po, the cohesive energy is too high.", "The states at the Fermi level are averaged over about 0.1 eV.", "The formation energy is relative to fcc In, α-Ga and rhombohedral Bi.", "Our list of phases has no other structure of this formula, so none was compared."], "caution": "Some of these results are doubtful; see the notes after them.", "structure": {"cell": {"a": 6.023, "b": 3.277, "c": 8.013, "beta": 103.59}, "sites": [["In", "2e", 0.149, 0.25, 0.3937], ["Ga", "2e", 0.8547, 0.25, 0.0609], ["Bi", "2e", 0.4743, 0.25, 0.7639]], "relaxed_in": "r²SCAN+rVV10", "before_relaxation": {"source": "a calculated one from the Alexandria database", "space_group": "P-1", "cell": {"a": 3.42, "b": 5.802, "c": 8.71, "alpha": 105.69, "beta": 100.23, "gamma": 90.07}, "sites": [["In", "2i", 0.0733, 0.2993, 0.1346], ["Ga", "2i", 0.2478, 0.6876, 0.5001], ["Bi", "2i", 0.3684, 0.1523, 0.7559]]}}, "values": {"formation_energy_eV_per_atom": 0.071, "energy_above_hull_meV_per_atom": 97, "cohesive_energy_eV_per_atom": 2.67, "band_gap_eV": 0.0, "states_at_fermi_level_per_eV_per_atom": 0.42, "unenhanced_sommerfeld_coefficient_mJ_per_K2_per_mol_of_atoms": 0.99, "density_g_per_cm3": 8.5, "volume_Å3_per_atom": 25.62, "magnetic_order": "none", "formation_energy_with_spin_orbit_eV_per_atom": 0.075, "band_gap_with_spin_orbit_eV": 0.0, "states_at_fermi_level_with_spin_orbit_per_eV_per_atom": 0.43, "dimensions_of_bonding": 3, "is_polar": false, "nearest_neighbours_Å": {"Ga–Ga": 2.74, "In–Ga": 2.83, "Ga–Bi": 2.89}, "neighbours": {"In": "1 Ga at 2.83 Å, 3 Bi (1 at 3.15 and 2 at 3.28 Å) and 4 In (2 at 3.20 and 2 at 3.28 Å)", "Ga": "4 Ga (2 at 2.74 and 2 at 3.28 Å), 1 In at 2.83 Å and 3 Bi (1 at 2.89 and 2 at 3.15 Å)", "Bi": "3 Ga (1 at 2.89 and 2 at 3.15 Å), 3 In (1 at 3.15 and 2 at 3.28 Å) and 2 Bi at 3.28 Å"}, "lowest_mixture_of_other_formulas": [{"formula": "InBi", "space_group": "F-43m", "share_of_atoms": 0.667, "formation_energy_eV_per_atom": -0.04, "structure_is_from": "the Materials Project"}, {"formula": "Ga", "share_of_atoms": 0.333}], "energy_above_that_mixture_meV_per_atom": 97}, "notes_on_the_results": {"notes": ["The crystal's relaxation began in space group P-1 with 6 atoms in the primitive cell, and ended within 0.03 Å of the higher symmetry of space group P2_1/m.", "Started from a learned potential's guess instead, DFT relaxes the crystal into another form, which isn't clearly lower.", "The InBi in the mixture lies 13 meV per atom below a measured form, which is in space group P4/nmm (COD 9008957).", "No moments survive from a start with parallel spins."], "on_the_method": {"known_error": "On compounds with a large volume per atom in our tests, it missed measured formation enthalpies by 0.06 eV per atom and volumes by 1.7% on average. Its competing phases and elements may have used any of our builds. Put on one zero, their energies agreed within 0.13 meV per atom in nine of ten, but about one magnetic run in fifty ended in another state."}}, "run_times": {"relaxation_and_ground_state": ["The learned potential PET-MAD, first guess at the structure, which DFT may not use (6 atoms): 13 s on 4 vCPUs (Intel Xeon).", "r²SCAN+rVV10 single point, 7 runs (6 atoms): from 7 s (210 k-points, light settings) to 10 s (216 k-points, light settings) on 4 vCPUs, summing to 60 s.", "r²SCAN+rVV10 single point, 8 runs: from 9 s to 17 s (both of those: 6 atoms, 216 k-points, spin-polarised, light settings) on 16 vCPUs, summing to 1.7 min.", "r²SCAN+rVV10 relaxation, 7 runs (6 atoms): from 7 s (96 k-points, 4 steps) to 41 s (280 k-points, 10 steps) on 16 vCPUs, summing to 3.1 min.", "r²SCAN+rVV10 single point with band energies (6 atoms, 300 k-points, bands at 396 k-points): 9 s on 16 vCPUs (Intel Xeon).", "r²SCAN+rVV10 single point with density of states (6 atoms, 120 k-points, 960-point k-mesh for the density of states): 6 s on 16 vCPUs (AMD EPYC).", "r²SCAN+rVV10+SOC single point with density of states (6 atoms, 120 k-points, 960-point k-mesh for the density of states): 16 s on 16 vCPUs (AMD EPYC).", "Together these used 90 vCPU-minutes."]}}